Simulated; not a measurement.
{"formula": "MgTi2O5", "space_group": "Cmcm", "property": "point defect", "of": {"defect": "interstitial Ti"}, "method": {"name": "HSE06 supercell at one k-point, with the atoms held where r²SCAN left them after a search in PBEsol, and corrected for its size", "program": "VASP 6.6.1, with our DFT code for the band gap and the permittivities, and pydefect 0.10.1 for the correction", "known_error": "This sort of defect wasn't checked systematically, but donors' levels deeper than 0.1 eV were 0.3 eV from measured ones on average, and anion vacancies' 0.5 eV."}, "notes": ["Charges from +4 to +2 were calculated, in a supercell of 80 atoms whose images lie 9.7 Å apart. There, at one mean-value k-point, away from Γ, VASP relaxed seven defect structures with PBEsol, and then, with r²SCAN, the best at each charge that the defect held. A relaxation stops, often at its first step in the second functional, once it is predicted to gain under 4 meV more in the first or 8 meV in the second, and that gain is counted. One that runs out of steps may have up to 50 meV left. The size correction (after Kumagai and Oba) uses a static permittivity of 19 to 27 by axis.", "Where Ti has a partly filled d or f shell, its levels are less sure, since its structures and spins are r²SCAN's, and a hybrid too can misplace such a shell.", "Each charge's spin was chosen in PBEsol, at a k-point that splits degenerate levels, so a higher one may be the true one. Only its likeliest places were calculated, so a lower one may have been missed. Only the nearest neighbours are listed, so longer bonds may be left out.", "In such a compound of Ti, HSE06's gap may be too wide as well as too narrow, and the levels' depths err with it.", "The remaining notes are on the crystal's structure and ground state.", "In a wide-gap oxide of Ti, V, Nb, Ta, Mo or W, the gap in r²SCAN is typically 0 to 15% below the measured edge of absorption, by our tests."], "caution": "Some of these results are doubtful; see the notes after them.", "structure": {"cell": {"a": 3.729, "b": 9.725, "c": 10.015}, "sites": [["Mg", "4c", 0, 0.196, 0.25], ["Ti", "8f", 0, 0.1328, 0.5672], ["O", "4c", 0, 0.7832, 0.25], ["O", "8f", 0, 0.0465, 0.113], ["O", "8f", 0, 0.3137, 0.0623]], "relaxed_in": "r²SCAN", "starting_structure": "a calculated one from the Materials Project"}, "values": {"host_band_gap_eV": 4.48, "stable_charges": null, "transition_levels": [{"charges": "+4/+3", "above_valence_band_eV": 2.71, "below_conduction_band_eV": 1.77}, {"charges": "+3/+2", "above_valence_band_eV": null, "below_conduction_band_eV": null}, {"charges": "+2/+1", "above_valence_band_eV": null, "below_conduction_band_eV": null}, {"charges": "+1/0", "above_valence_band_eV": null, "below_conduction_band_eV": null}]}, "ground_state": {"method": "r²SCAN", "program": "our DFT code", "energy_above_hull_meV_per_atom": 0, "magnetic_order": "none"}, "notes_on_the_results": {"notes": ["VASP then ran HSE06 on three of the defect's structures and on the perfect cell, with the atoms held. Those are the states that were stable in r²SCAN or might become so, and the hybrid hasn't tested any other charge. The valence-band top is the perfect cell's highest level, moved by r²SCAN's step from its k-point to the true top, and the gap of 4.5 eV is HSE06's by our DFT code.", "The study in r²SCAN has these doubts. Whether a charge more negative than +1 is stable isn't known, since that turns on an energy that this method can't give. The hybrid ran only on its structures, so a level beside a charge of 0 isn't settled here either.", "As the Fermi level rises through the gap, the defect's charge seems to go from +4 to +3, then +2, then +1, then 0. (+4/+3) lies 2.71 eV above the valence-band top and 1.77 eV below the conduction-band bottom. (+3/+2) isn't settled: at a charge of +2, a further electron may well be held like the one before it, but this method can't show by how much. (+2/+1) isn't settled: at a charge of +2, a further electron may well be held like the one before it, but this method can't show by how much. (+1/0) isn't settled: at a charge of +1, a further electron may well be held like the one before it, but this method can't show by how much. It isn't known whether the defect can turn negative.", "Counting from the valence-band top, the study from r²SCAN's energies, in the same gap, has (+4/+3) at 2.85 eV; (+3/+1) not settled; (+1/0) not settled. Not all of that study's levels are settled.", "At a charge of +4, it has 6 O at 2.03 to 2.07 Å. At a charge of +3, with one unpaired electron and 83% of the atoms' spin on one Ti, it has 6 O at 2.09 to 2.16 Å.", "At a charge of +2, HSE06 leaves a force of 0.7 eV/Å, net of any in the perfect cell, on an atom of a localised state that misses being stable by 0.39 eV, so that state might gain up to some tenths of an eV by relaxing.", "These further numbers aren't settled. By HSE06's own states, at +4, +3 and +2, (+3/+2) lies 0.14 eV inside the conduction band."]}, "run_times": {"this_property": ["Our DFT code, r²SCAN single point (16 atoms, 48 k-points): 5 s on 4 vCPUs (AMD EPYC).", "Our DFT code, HSE06 single point with band energies (16 atoms, 30 k-points, bands at 3 k-points): 40 s on 16 vCPUs (AMD EPYC).", "Our DFT code, r²SCAN single point with band energies (16 atoms, 108 k-points, bands at 4 k-points): 7 s on 4 vCPUs (AMD EPYC).", "Our DFT code, r²SCAN DFPT Γ-point phonons, permittivity and Born charges with their ground state (16 atoms, 48 k-points, further k-points of its own for the field's response): 28 s on 16 vCPUs (AMD EPYC).", "pydefect, finite-size charge corrections, 13 runs: 1 to 3 s each on 4 vCPUs (AMD EPYC), summing to 31 s.", "Its runs, timed or not, include those on the perfect crystal, and the semilocal search for the defect's structures."]}}